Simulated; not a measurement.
{"formula": "CoNi5Pt6", "space_group": "Cmmm", "property": "relaxed structure and formation energy", "method": {"name": "r²SCAN", "program": "dft", "known_error": "On magnetic metals in our tests, it missed measured formation enthalpies by 0.08 eV per atom and volumes by 2% on average. Its competing phases and elements may have used any of our builds. Put on one zero, their energies agreed within 0.13 meV per atom in nine of ten, but about one magnetic run in fifty ended in another state."}, "notes": ["A learned potential took the relaxation's first steps, and DFT finished it. No distortion of lower symmetry was looked for, except any that an order of spins or orbitals brings, so the crystal may be unstable against one.", "The values with spin–orbit coupling rest on a further run, with no atom moved and the spins started along c. All the others leave it out.", "The hull is built from a list of measured and predicted phases of these elements, in the same method. Most of those were relaxed by a learned potential and then loosely by DFT, which in a few left the potential's cell as it was.", "In our tests the cohesive energies of 22 transition metals missed by 0.4 eV per atom on average, and a compound carries its elements' errors in proportion.", "The states at the Fermi level are averaged over about 0.1 eV.", "A label such as Ni1 counts that element's sites, in the structure's order.", "The formation energy is relative to ferromagnetic fcc Co (lower in r²SCAN than its usual form), ferromagnetic fcc Ni and fcc Pt.", "Our list of phases has no other structure of this formula, so none was compared.", "r²SCAN puts the magnetic metals Cr, Fe and Co too low in energy beside many of their compounds, so one that has been made can seem unstable, most of all where that element is among its competing phases. In our tests, the formation energies of CoSb, Co₂P, Zr₂Co, HfCo₂, FeGe, FeSi and Cr₃Si lay about 0.1 to 0.2 eV per atom above measured ones, but those of Pt's alloys with Cr or Fe (CrPt₃, FePt, FePt₃ and Fe₃Pt) lay about as far below.", "r²SCAN can give a metal moments that are too large, or that the real one lacks, and can choose the wrong order."], "structure": {"cell": {"a": 3.841, "b": 11.526, "c": 7.145}, "sites": [["Co", "2a", 0, 0, 0], ["Ni", "2d", 0, 0, 0.5], ["Ni", "4i", 0, 0.3342, 0], ["Ni", "4j", 0, 0.3333, 0.5], ["Pt", "4l", 0, 0.5, 0.2505], ["Pt", "8n", 0, 0.1673, 0.2501]], "relaxed_in": "r²SCAN", "before_relaxation": {"source": "a calculated one from the Alexandria database", "space_group": "Cmmm", "cell": {"a": 3.84, "b": 11.513, "c": 7.32}, "sites": [["Co", "2a", 0, 0, 0], ["Ni", "2d", 0, 0, 0.5], ["Ni", "4i", 0, 0.3354, 0], ["Ni", "4j", 0, 0.3348, 0.5], ["Pt", "4l", 0, 0.5, 0.2487], ["Pt", "8n", 0, 0.1668, 0.2498]]}}, "values": {"formation_energy_eV_per_atom": -0.137, "energy_above_hull_meV_per_atom": 0, "cohesive_energy_eV_per_atom": 5.31, "band_gap_eV": 0.0, "states_at_fermi_level_per_eV_per_atom": 0.89, "unenhanced_sommerfeld_coefficient_mJ_per_K2_per_mol_of_atoms": 2.09, "density_g_per_cm3": 15.99, "volume_Å3_per_atom": 13.18, "magnetic_order": "ferromagnetic", "kind_of_order_is_decided_in_this_method": true, "net_moment_μB_per_formula_unit": 9.17, "formation_energy_with_spin_orbit_eV_per_atom": -0.129, "band_gap_with_spin_orbit_eV": 0.0, "states_at_fermi_level_with_spin_orbit_per_eV_per_atom": 0.91, "dimensions_of_bonding": 3, "is_polar": false, "nearest_neighbours_Å": {"Co–Pt": 2.62, "Ni–Pt": 2.62}, "neighbours": {"Co": "8 Pt (4 at 2.62 and 4 at 2.63 Å) and 4 Ni at 2.71 Å [cuboctahedron]", "Ni1": "8 Pt (4 at 2.62 and 4 at 2.63 Å) and 4 Ni at 2.72 Å [cuboctahedron]", "Ni2": "8 Pt (6 at 2.62 and 2 at 2.63 Å), 2 Co at 2.71 Å and 2 Ni at 2.73 Å [cuboctahedron]", "Ni3": "8 Pt at 2.62 Å and 4 Ni at 2.72 Å [cuboctahedron]", "Pt1": "6 Ni at 2.62 Å, 2 Co at 2.62 Å and 4 Pt at 2.72 Å [cuboctahedron]", "Pt2": "7 Ni (5 at 2.62 and 2 at 2.63 Å), 1 Co at 2.63 Å and 4 Pt (2 at 2.71 and 2 at 2.72 Å) [cuboctahedron]"}, "shortest_distances_of_other_pairs_Å": {"Co–Co": 3.84}, "lowest_mixture_of_other_formulas": [{"formula": "NiPt", "space_group": "P4/mmm", "share_of_atoms": 0.583, "formation_energy_eV_per_atom": -0.132, "structure_is_from": "the Materials Project"}, {"formula": "Co2Ni3Pt5", "space_group": "C2/m", "share_of_atoms": 0.417, "formation_energy_eV_per_atom": -0.14, "structure_is_from": "Alexandria"}], "energy_above_that_mixture_meV_per_atom": -2}, "notes_on_the_results": {"notes": ["The relaxed crystal is itself among the listed phases, one from Alexandria."]}, "run_times": {"relaxation_and_ground_state": ["The learned potential PET-OMat, first guess at the structure, which DFT may not use (12 atoms): 8 s on 4 vCPUs (Intel Xeon).", "r²SCAN single point, 2 runs (12 atoms): 18 s (300 k-points, light settings) and 19 s (72 k-points, spin-polarised) on 4 vCPUs (AMD EPYC).", "r²SCAN single point, 41 runs (spin-polarised): from 7 s (12 atoms, 300 k-points, light settings) to 2.4 min (24 atoms, 150 k-points, light settings) on 16 vCPUs (AMD EPYC), summing to 30 min.", "r²SCAN relaxation, 6 runs (spin-polarised): from 19 s (12 atoms, 240 k-points, 2 steps) to 2.1 min (24 atoms, 120 k-points, 6 steps) on 16 vCPUs (AMD EPYC), summing to 5.5 min.", "r²SCAN single point with band energies (12 atoms, 540 k-points, bands at 244 k-points, spin-polarised): 40 s on 16 vCPUs (AMD EPYC).", "r²SCAN single point with density of states (12 atoms, 108 k-points, 864-point k-mesh for the density of states, spin-polarised): 22 s on 16 vCPUs (AMD EPYC).", "r²SCAN+SOC single point with density of states (12 atoms, 108 k-points, 864-point k-mesh for the density of states): 69 s on 16 vCPUs (AMD EPYC).", "Together these used 10 vCPU-hours."]}}